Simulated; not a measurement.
{"formula": "NpAs", "space_group": "Pm-3m", "property": "optical response and colour of a metal", "method": {"name": "r²SCAN", "program": "dft", "known_error": "In our tests on 21 metals, its reflectance near 633 nm missed the measured one by 4 percentage points in the median, but by 19 to 28 in copper, TiN and AuAl₂, and in an earlier test by 38 in VN."}, "notes": ["The spectrum is that of independent particles, without local fields or spin–orbit coupling. The free electrons' damping isn't calculated, but taken as 0.1 eV. The transitions between bands are smeared by 0.1 eV, and their lifetimes, which would smooth peaks and dips, are left out.", "A reflectance is a flat surface's at normal incidence, and the colour is that of its mirror reflection in daylight. They and ε are means over polarisations. The film is free-standing and has that mean ε, and the sunlight is AM1.5G. The sphere is far smaller than the wavelength, and a value for a range is a mean over photon energy. The dip is the lowest clear local minimum from 390 to 750 nm, and its place is only rough.", "These are the figures of the magnetic order that is given, and can change much with that order. The plasma energy and colour can be far off if the moments are false. Correlation, which makes the electrons of a narrow f band heavier, is left out, so the real plasma energies are probably lower. r²SCAN misplaces the f levels of Np, so the transitions from or to them are unreliable.", "The lowest plasmon is taken as the first energy at which ε₁ rises through zero with an ε₂ under 2, or under 5 if that zero is sharp. The strongest peak of energy loss can lie far higher. Over 8 eV ε₁ often grazes zero, so the plasmon can be many eV wide, and another zero could have counted. Its energy hasn't been tested against measurement.", "The remaining notes are on the crystal's structure and ground state.", "A real form can lie above another if it is made at high pressure or temperature. DFT can also misrank two forms, as r²SCAN puts rutile above anatase, and hcp Co above bcc.", "A partly filled 5f shell has several states in r²SCAN, and a calculation can end in one that is up to 0.1 eV per atom above the lowest, with another gap and another ranking of the magnetic orders. In our tests, r²SCAN's volumes for metals with moments on uranium, plutonium or americium ran from 6% too small to 15% too large.", "The ground state's moments on neptunium are the spins alone, without the orbital moments that spin–orbit coupling brings. The real moments on neptunium, and their order, may be quite different, and in many such metals they vanish.", "DFT can miss strong correlation in the 5f bands of neptunium, so the real states at the Fermi level may be quite different.", "r²SCAN can give a metal moments that are too large, or that the real one lacks, and can choose the wrong order."], "values": {"unscreened_plasma_energy_of_free_electrons_eV": 4.06, "lowest_plasmon_eV": 15.77, "interband_onset_eV": null, "reflectance_percent": {"450 nm": 40, "550 nm": 47, "633 nm": 43, "650 nm": 42}, "permittivity_at_633_nm": {"ε1": 7.4, "ε2": 15}, "dip_in_reflectance": {"wavelength_nm": 390, "reflectance_percent": 39}, "interband_ε2": {"0.5 eV": 40, "0.75 eV": 33, "1 eV": 18, "1.25 eV": 15, "1.5 eV": 15, "2 eV": 15, "3 eV": 12, "5 eV": 10}, "colour_CIELAB": {"L*": 74, "a*": -4, "b*": 5, "C*": 7}, "sunlight_absorbed_by_an_opaque_piece_percent": 50, "daylight_through_a_10_nm_film_percent": 28, "absorption_of_a_small_sphere_in_water_um2_per_um3": {"400 to 700 nm": 15, "700 to 1350 nm": 8.2}, "mean_interband_ε2_from_800_to_2500_nm": 23}, "structure": {"cell": {"a": 3.583}, "sites": [["Np", "1a", 0, 0, 0], ["As", "1b", 0.5, 0.5, 0.5]], "relaxed_in": "r²SCAN", "starting_structure": "a calculated one from the Materials Project"}, "ground_state": {"method": "r²SCAN", "program": "dft", "energy_above_hull_meV_per_atom": 357, "magnetic_order": "ferromagnetic"}, "notes_on_the_results": {"notes": ["The mean ε₁ first rises through zero at 1.25 eV, but with an ε₂ of 15 that is too damped to count as a plasmon. The lowest zero that is sharp, or has little loss, is the plasmon at 15.77 eV.", "Up to 8 eV, the mean ε₂ of the transitions between bands has local peaks of 17 at 2.2 eV and 13 at 5.5 eV. It is already over 1 at 0.3 eV, the lowest energy that is looked at, so no onset is given. A clear window, in which it stays under 1 just above the plasmon, is looked for only where the plasmon lies under 5 eV.", "Between 0.5 and 5 eV, a small sphere of it in water absorbs with its most prominent peak at 4.44 eV, where its cross-section for each volume is 42 μm² per μm³ and ε is 1.3 + 8.7i. The sphere's plasmon needs ε₁ near −3.5 and a small ε₂.", "The remaining notes are on the crystal's structure and ground state.", "The crystal lies 357 meV per atom above another structure of this formula, a measured one (COD 1540223) in space group Fm-3m."]}, "run_times": {"this_property": ["r²SCAN single point with independent-particle optics (2 atoms, 4,394 k-points, 26 empty bands, k·p interpolation between the k-points, spin-polarised): 5.0 min on 4 vCPUs (AMD EPYC)."]}}